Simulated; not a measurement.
{"property": "formation energy and charge levels of a defect in a 2D semiconductor or insulator", "host": "monolayer HfS₂ (1T)", "formula": "HfS2", "defect": "Se on a site of S beside a vacancy on a site of S across the layer", "symbol": "Se_S–v_S(across)", "series": ["Atoms on a site of S, beside a vacancy on a site of S across the layer, in monolayer HfS₂, with what is put in changing", "Monolayers with Se on the site of an anion beside a vacancy on the site of an anion across the layer, with the host changing"], "method": "Plane-wave PAW DFT in our DFT code, on a free-standing monolayer that repeats only in its plane, with no symmetry and no vibrations. r²SCAN+rVV10 made 62 rough relaxations in a cell of 36 sites at one k-point, from different sites, remade bonds, random moves and net spins, and from the lowest neutral shapes among 120 relaxations in a learned potential. The search had no starts from the learned potential PET-MAD. In 3,051 other cases its starts gave a neutral form over 0.1 eV (4% of a typical gap) below the other first starts' in 1.0%, and such a form of another defect in 2.4%. That test covered only neutral states. r²SCAN+rVV10 relaxed the lowest few at each charge in the main cell of 108 sites at Γ, and HSE06, which has no dispersion here, relaxed the lowest few of those, and each charge's shape at the next. r²SCAN+rVV10 also tried HSE06's lowest. rev-vdW-DF2 relaxed only r²SCAN+rVV10's lowest, or failing that HSE06's. Each of these three functionals has its own lattice, which is held. Forces were brought under 0.025 eV/Å. The charges from −2 to +2 were tried. The screened hybrid is a single point on HSE06's structure. It is r²SCAN with a share of exact exchange that follows the sheet's calculated screening, from 10% at short range to 100% at long range. Spin–orbit coupling is only in the values that name it, which are single points with any moment along the normal. Each listed charge's lowest state in the main cell was tested by our DFT code's search for lower electronic states. A charged cell is corrected to a lone defect by our own form of the dielectric-slab correction (after Komsa and others, Phys. Rev. X 4, 031044), with r²SCAN+rVV10's static polarisabilities and the far atoms' potentials.", "lab_check_and_known_error": "This kind missed its lab check for levels, sites and ionisation energies, and passed it for the type of doping. The levels were measured by tunnelling in Mo and W dichalcogenides on substrates, while these sheets are free, and are themselves uncertain by 0.1 to 0.35 eV. With spin–orbit shifts added, HSE06's one-electron levels missed 21 measured depths by 0.30 eV on average (14% of the gap, against a mark of 10%), mostly by being shallower, and ordered 87% of clearly different pairs rightly. Its charge transition levels missed 12 by 0.29 eV (15%), the screened hybrid's by 0.27 (14%), and both ordered only 55% rightly. HSE06 had the measured type of doping in 24 of 26 cases, and the site, shape or spin in 10 of 14, some of them measured on thicker crystals, and two hosts' ionisation energies missed by 3% on average. Before doubtful measurements were set aside those were 25 of 29, 10 of 15 and, for three hosts, 6%. No formation energy was checked against a measurement. In r²SCAN+rVV10, and mostly in Mo and W dichalcogenides, a cell about twice as large moved formation energies and levels by 0.02 eV on average (under 1% of the mean energy or gap), though a shallow carrier's can move by 0.2. In that functional VASP repeated 49 formation energies to 0.02 eV on average (0.7% of their mean size), and 99 levels to under 0.01 eV (0.3% of the gap). In 59 cases from across this kind, a search with three times the starts found an HSE06 state that was over 0.1 eV lower (4% of a typical gap) at 10 of 195 charges, by up to 0.85 eV, though at none in a Mo or W dichalcogenide.", "definitions": "A defect counts as named while its guests stay near their sites and no other atom leaves its own by most of a bond. Other defects of the same atoms, such as swaps, weren't searched in full. Charge transition levels are thermodynamic, between the lowest shapes and spins found at each charge, and include the weakly screened energy of charging a sheet in vacuum. Of the band gaps, only the screened hybrid's and G₀W₀'s have that energy too, so a level just beyond another method's edge (a negative depth) can be inside a free sheet's gap. The screened hybrid's depths can be a few tenths of an eV too large, as its gap is mostly wider than G₀W₀'s and lacks spin–orbit coupling. A substrate or a dielectric would narrow the gap, and make donors and acceptors shallower. A carrier spreads over the cell if its mean weight on the outer half of the atoms is over 60% of that on all. A charge that is only such a carrier isn't counted, and a method that doesn't hold a charge has no value for its levels. A defect that is positive at mid-gap acts as a donor, and one that is negative as an acceptor, while a neutral one may still be a deep trap. There two charges are given where a level lies within 0.1 eV, and a neutral defect's spread carrier counts as given up. The screening length is 2π times the in-plane polarisability. One-electron levels are Kohn–Sham eigenvalues above that method's valence band, aligned by the far atoms with no charge correction. They're among the ten bands on either side of the last filled one, less those that spread over the cell. Without spin or spin–orbit coupling each holds two electrons. HSE06's solid reservoirs have r²SCAN+rVV10's cells, which are scaled to its own minimum unless they hold layers, chains or molecules. In a limit that is rich in one of the host's elements, the monolayer sets the other's, and no further compound is considered. A method in which the monolayer is unstable against its elements has no such limits. Heights count from the bent sheet, and nearest atoms are in Å from the defect's middle, with z along the normal. Moments are Hirshfeld's. A small v is a vacancy.", "notes": ["Se_S–v_S(across)(0) has a spin that may depend on the cell and its k-point, since carriers spread over the cell.", "At the charge -1, r²SCAN+rVV10 didn't hold a further electron at the defect.", "At the charge -2, r²SCAN+rVV10 didn't hold a further electron at the defect."], "host_values": {"lattice_constants_Å": {"HSE06": [3.649], "r²SCAN+rVV10": [3.633], "rev-vdW-DF2": [3.629]}, "bonds_in_HSE06_Å": {"Hf–S": [2.55]}, "band_gap_eV": {"HSE06": 2.18, "screened hybrid": 3.05, "r²SCAN+rVV10": 1.63, "rev-vdW-DF2": 1.22, "r²SCAN+rVV10 with spin–orbit coupling": 1.56, "G₀W₀ from r²SCAN, on HSE06's structure": 3.04}, "valence_band_from_the_vacuum_eV": {"HSE06": -7.06, "screened hybrid": -7.5, "r²SCAN+rVV10": -6.71, "rev-vdW-DF2": -6.52, "r²SCAN+rVV10 with spin–orbit coupling": -6.64}, "static_screening_length_in_r²SCAN+rVV10_Å": 101.8, "carriers_trapped_by_the_perfect_sheet": {"about": "In the same cells and methods, the sheet with no defect was searched for a pair of holes or of electrons that traps itself, from joined atoms and broken bonds, and in HSE06 for a single carrier, from a few distortions. A positive depth means that they are lower trapped than in the band, and a negative one that the state is metastable. No barrier to trapping was calculated, and none of this was checked against a measurement.", "states": [{"carriers": "two holes", "structure_in_HSE06": "Of the host's atoms, these have drawn together: S–S from 3.65 to 2.09 Å. Of the host's atoms, these have drawn apart: Hf–S from 2.55 to 3.66 Å (×2). The sheet bends by 0.2 Å across the cell.", "transition": "(+2/0)", "above_the_valence_band_eV": {"HSE06": -0.27, "screened hybrid": 0.06, "r²SCAN+rVV10": -0.7}}]}, "formation_energy_eV_per_formula_unit": {"HSE06": -5.32, "r²SCAN+rVV10": -5.21, "rev-vdW-DF2": -4.72}}, "formation_energy_when_neutral_eV": {"caution": "Some of these results are doubtful; see the notes after them.", "from solid Se (P3_121) and α-S": {"HSE06": 4.39, "r²SCAN+rVV10": 4.33, "rev-vdW-DF2": 3.77}, "on the two limits": "They are lower bounds, since a guest's own compounds with the host's elements may form first, which can raise them by several eV.", "Hf-rich, with Se from solid Se (P3_121)": {"HSE06": -0.93, "r²SCAN+rVV10": -0.88, "rev-vdW-DF2": -0.95}, "S-rich, with Se from solid Se (P3_121)": {"HSE06": 4.39, "r²SCAN+rVV10": 4.33, "rev-vdW-DF2": 3.77}, "notes_on_the_results": {"caution": ["A carrier spreads over the cell, so this value depends on the cell's size. In r²SCAN+rVV10 it moves by +0.25 eV from Γ to the zone's boundary."]}}, "energy_to_part_it_into_its_two_neutral_defects_eV": {"HSE06": -0.02, "r²SCAN+rVV10": -0.02, "rev-vdW-DF2": -0.02}, "charge_with_the_Fermi_level_at_mid_gap": {"HSE06": "+2", "screened hybrid": "+2", "r²SCAN+rVV10": "+2", "rev-vdW-DF2": "+2 or +1"}, "charges_stable_within_the_gap": {"HSE06": [2, 1, 0], "screened hybrid": [2, 1, 0]}, "charge_transition_levels": [{"transition": "(+2/+1)", "caution": "Some of these results are doubtful; see the notes after them.", "from_the_vacuum_eV": {"HSE06": -5.52, "screened hybrid": -5.49, "r²SCAN+rVV10": -5.69, "rev-vdW-DF2": -5.89, "r²SCAN+rVV10 with spin–orbit coupling": -5.68}, "above_the_valence_band_eV": {"HSE06": 1.54, "screened hybrid": 2.0, "r²SCAN+rVV10": 1.02, "rev-vdW-DF2": 0.63, "r²SCAN+rVV10 with spin–orbit coupling": 0.96}, "below_the_conduction_band_eV": {"HSE06": 0.64, "screened hybrid": 1.05, "r²SCAN+rVV10": 0.61, "rev-vdW-DF2": 0.59, "r²SCAN+rVV10 with spin–orbit coupling": 0.61}, "notes_on_the_results": {"caution": ["A carrier spreads over the cell, so this is a shallow, band-like level whose depth is mostly set by the cell's size, above all in the screened hybrid. In r²SCAN+rVV10 it moves by +0.08 eV from Γ to the zone's boundary."]}}, {"transition": "(+1/0)", "caution": "Some of these results are doubtful; see the notes after them.", "from_the_vacuum_eV": {"HSE06": -5.15, "screened hybrid": -5.12, "r²SCAN+rVV10": -5.32, "rev-vdW-DF2": -5.53, "r²SCAN+rVV10 with spin–orbit coupling": -5.31}, "above_the_valence_band_eV": {"HSE06": 1.91, "screened hybrid": 2.37, "r²SCAN+rVV10": 1.39, "rev-vdW-DF2": 0.99, "r²SCAN+rVV10 with spin–orbit coupling": 1.33}, "below_the_conduction_band_eV": {"HSE06": 0.28, "screened hybrid": 0.68, "r²SCAN+rVV10": 0.24, "rev-vdW-DF2": 0.23, "r²SCAN+rVV10 with spin–orbit coupling": 0.23}, "notes_on_the_results": {"caution": ["A carrier spreads over the cell, so this is a shallow, band-like level whose depth is mostly set by the cell's size, above all in the screened hybrid. In r²SCAN+rVV10 it moves by +0.09 eV from Γ to the zone's boundary."]}}], "agreement_of_the_methods": "HSE06, r²SCAN+rVV10 and rev-vdW-DF2 agree on the sign of the formation energy from the elements, and span 0.62 eV, or 14% of the largest. HSE06, screened hybrid, r²SCAN+rVV10 and rev-vdW-DF2 agree on its charge at mid-gap, though a level lies close to there. From the vacuum, the 4 functionals' (+2/+1) levels span 0.40 eV, or 18% of HSE06's gap. From the vacuum, the 4 functionals' (+1/0) levels span 0.41 eV, or 19% of HSE06's gap.", "states": [{"charge": 2, "method": "HSE06", "net_spin_μB": 0, "structure": "One Se lies 0.19 Å outwards from a site of S, with 3 Hf at 2.65 (×2) and 2.71 Å. A site of S is empty, and around it Hf–Hf is 4.21 (×2) and 4.23 Å, against 3.65 Å in the perfect sheet. The two sites are 3.56 Å apart. The sheet bends by 0.3 Å across the cell.", "Bader_charges_e": ["Se -1.07"], "one_electron_levels_in_the_gap_eV": {"HSE06": [], "r²SCAN+rVV10 with spin–orbit coupling": []}, "charge_correction_eV": 1.9, "nearest_atoms": ["Se -0.90 0.52 1.85", "Hf -2.79 1.61 0.24", "Hf -1.21 -1.75 0.51", "Hf 0.91 1.92 0.51", "Hf 3.00 -1.73 0.46", "S -0.83 2.56 -1.14", "S -2.63 -0.56 -1.14", "S 2.61 2.58 -1.18", "S -0.93 -3.55 -1.18", "S 2.72 -3.56 -1.21", "S 4.44 -0.57 -1.21", "S 0.91 -2.58 1.59", "S 2.69 0.50 1.59", "S -2.77 3.76 1.56", "S -4.64 0.51 1.56", "S 0.91 3.95 1.71", "S -2.96 -2.76 1.71"]}, {"charge": 1, "method": "HSE06", "net_spin_μB": 1, "structure": "One Se lies 0.18 Å outwards from a site of S, with 3 Hf at 2.65 (×2) and 2.72 Å. A site of S is empty, and around it Hf–Hf is 4.21 (×2) and 4.24 Å, against 3.65 Å in the perfect sheet. The two sites are 3.56 Å apart. The sheet bends by 0.2 Å across the cell.", "Bader_charges_e": ["Se -1.08"], "electrons_spread_over_the_cell": 1, "one_electron_levels_in_the_gap_eV": {"HSE06": [], "r²SCAN+rVV10 with spin–orbit coupling": []}, "charge_correction_eV": 0.51, "nearest_atoms": ["Se -0.90 0.52 1.83", "Hf -2.79 1.61 0.21", "Hf 0.91 1.92 0.49", "Hf -1.21 -1.75 0.48", "Hf 3.00 -1.73 0.44", "S -0.84 2.56 -1.15", "S -2.64 -0.56 -1.16", "S 2.72 -3.57 -1.23", "S 4.45 -0.57 -1.23", "S 2.62 2.59 -1.20", "S -0.94 -3.56 -1.20", "S 0.91 -2.57 1.57", "S 2.69 0.50 1.57", "S -2.77 3.76 1.55", "S -4.64 0.52 1.55", "S -2.96 -2.76 1.70", "S 0.91 3.94 1.71"], "next_states_found": [{"higher_by_eV": {"HSE06": 0.08}, "net_spin_μB": 1, "structure": "One Se lies 0.27 Å outwards from a site of S, with 3 Hf at 2.65 (×2) and 2.71 Å. A site of S is empty, and around it Hf–Hf is 3.89 Å, against 3.65 Å in the perfect sheet. The two sites are 3.55 Å apart. The sheet bends by 0.2 Å across the cell."}]}, {"charge": 0, "method": "HSE06", "net_spin_μB": 0, "structure": "One Se lies 0.16 Å outwards from a site of S, with 3 Hf at 2.65 (×2) and 2.72 Å. A site of S is empty, and around it Hf–Hf is 4.22 (×2) and 4.25 Å, against 3.65 Å in the perfect sheet. The two sites are 3.55 Å apart. The sheet bends by 0.2 Å across the cell.", "Bader_charges_e": ["Se -1.09"], "electrons_spread_over_the_cell": 2, "one_electron_levels_in_the_gap_eV": {"HSE06": [], "r²SCAN+rVV10 with spin–orbit coupling": []}, "nearest_atoms": ["Se -0.89 0.52 1.79", "Hf -2.79 1.61 0.18", "Hf -1.22 -1.75 0.45", "Hf 0.91 1.93 0.44", "Hf 3.00 -1.73 0.40", "S -0.85 2.57 -1.19", "S -2.65 -0.55 -1.19", "S 2.72 -3.58 -1.25", "S 4.46 -0.57 -1.25", "S 2.62 2.60 -1.23", "S -0.94 -3.57 -1.23", "S 0.91 -2.57 1.53", "S 2.68 0.50 1.53", "S -2.77 3.76 1.53", "S -4.64 0.52 1.53", "S 0.91 3.93 1.69", "S -2.95 -2.75 1.69"], "next_states_found": [{"higher_by_eV": {"HSE06": 0.09}, "net_spin_μB": 2, "structure": "One Se lies 0.26 Å outwards from a site of S, with 3 Hf at 2.66 (×2) and 2.70 Å. A site of S is empty, and around it Hf–Hf is 3.88 (×2) and 3.90 Å, against 3.65 Å in the perfect sheet. The two sites are 3.55 Å apart. The sheet bends by 0.2 Å across the cell."}, {"higher_by_eV": {"HSE06": 0.22}, "net_spin_μB": 0, "structure": "One Se lies 0.30 Å outwards and 0.07 Å sideways from a site of S, with 3 Hf at 2.67 Å. A site of S is empty, and around it Hf–Hf is 3.56 Å, against 3.65 Å in the perfect sheet. The two sites are 3.55 Å apart. The sheet bends by 0.1 Å across the cell."}]}], "lowest_neutral_shapes_of_the_search": [{"method": "r²SCAN+rVV10, roughly, in the small cell", "above_the_lowest_eV": 0.0, "net_spin_μB": 0, "structure": "One Se lies 0.07 Å outwards and 0.07 Å sideways from a site of S, with 3 Hf at 2.65 Å. A site of S is empty, and around it Hf–Hf is 4.21 (×2) and 4.28 Å, against 3.63 Å in the perfect sheet. The two sites are 3.57 Å apart."}, {"method": "r²SCAN+rVV10, roughly, in the small cell", "above_the_lowest_eV": 0.02, "net_spin_μB": 2, "structure": "One Se lies 0.22 Å outwards from a site of S, with 3 Hf at 2.64 (×2) and 2.69 Å. A site of S is empty, and around it Hf–Hf is 3.87 (×2) and 3.89 Å, against 3.63 Å in the perfect sheet. The two sites are 3.57 Å apart."}], "run_times": ["r²SCAN+rVV10 single point in our DFT code (36 atoms): 14 s on 4 vCPUs (AMD EPYC).", "r²SCAN+rVV10 rough relaxations of the search, up to eight in turn, in our DFT code, 14 runs (35 atoms): 39 to 1,000 s each on 4 vCPUs (AMD EPYC 9755).", "relaxations with a learned potential, and not DFT (35 atoms): 8 s on one shared H100.", "r²SCAN+rVV10 single point in our DFT code, 5 runs (107 to 108 atoms): 43 to 227 s each on 16 vCPUs (AMD EPYC, AMD EPYC 9755).", "r²SCAN+rVV10 relaxation in our DFT code, 8 runs (107 atoms): 110 to 539 s each on 16 vCPUs (AMD EPYC 9755, Intel Xeon 6975P-C).", "HSE06 single point in our DFT code (108 atoms): 17 s on one H200.", "HSE06 relaxation in our DFT code, 6 runs (107 atoms): 13 to 22 s each on one H100.", "HSE06 search for a lower electronic state in our DFT code, 5 runs (107 atoms): 35 to 76 s each on one H100.", "r²SCAN+rVV10 search for a lower electronic state in our DFT code, 3 runs (107 atoms): 405 to 846 s each on 16 vCPUs (AMD EPYC 9755).", "screened hybrid single point in our DFT code (108 atoms): 38 s on one H200.", "screened hybrid single point with a search for a lower electronic state in our DFT code, 3 runs (107 atoms): 46 to 124 s each on one H100.", "rev-vdW-DF2 single point in our DFT code (108 atoms): 30 s on 16 vCPUs (AMD EPYC).", "rev-vdW-DF2 relaxation with a search for a lower electronic state in our DFT code, 3 runs (107 atoms): 135 to 198 s each on 16 vCPUs (AMD EPYC 9755, Intel Xeon 6975P-C).", "r²SCAN+rVV10 spin–orbit single point in our DFT code (108 atoms): 22 s on one H100.", "r²SCAN+rVV10 spin–orbit single point with a search for a lower electronic state in our DFT code, 3 runs (107 atoms): 22 to 37 s each on one H100."]}